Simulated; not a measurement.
{"formula": "La6AsO12", "space_group": "R-3", "property": "band gap", "method": {"name": "HSE06, without phonons or spin–orbit coupling", "program": "The DFT code, with its own PAW data", "known_error": "We have no test on such magnets, and in our tests on 44 magnetic insulators of 3d metals HSE06 missed the measured gap by 0.7 eV on average."}, "notes": ["The remaining notes are on the crystal's structure and ground state.", "r²SCAN can give a metal moments that are too large, or that the real one lacks, and can choose the wrong order."], "caution": "The crystal's structure or ground state is in some doubt; see the notes after the results.", "structure": {"cell": {"a": 10.286, "c": 9.823}, "sites": [["La", "18f", 0.049, 0.2548, 0.6519], ["As", "3a", 0, 0, 0], ["O", "18f", 0.038, 0.2293, 0.4062], ["O", "18f", 0.0405, 0.1692, 0.8962]], "relaxed_in": "r²SCAN", "starting_structure": "a calculated one from the Alexandria database"}, "values": {"band_gap_eV": 0.4, "gap_type": null, "least_direct_gap_eV": null, "sizes_of_the_largest_moments_within_atomic_spheres_μB": {"O": 0.23}}, "ground_state": {"method": "r²SCAN", "program": "dft", "energy_above_hull_meV_per_atom": 119, "band_gap_eV": 0.0, "magnetic_order": "ferromagnetic"}, "notes_on_the_results": {"notes": ["By itself the majority spin has a gap of 5.08 eV, and the minority spin one of 0.40.", "The band edges were sought over the whole zone, but the least direct gap wasn't.", "HSE06's state is the lowest that the DFT code found in a search among other orbitals, spin states and valences, in the ground state's cell and magnetic order.", "It lies 5.5 meV per atom below the state that HSE06 reaches without a search, which has no gap.", "Atoms of O whose moments are alike in size in r²SCAN, at about 0.14 μB, have from 0.03 to 0.23 μB in it.", "Its electrons have less symmetry than the structure, which wasn't relaxed in that state.", "A distortion would probably widen the gap.", "The search can miss a lower state, and doesn't try orders of the charges or orbitals that need a larger cell.", "The gap is from a k-mesh of 54 points, and changes by under 1% on one of 128.", "The remaining notes are on the crystal's structure and ground state.", "The ground state's Fermi level lies about 0.1 eV below a gap of about 3.9 eV, with 1 hole between them for every 19 atoms. The crystal's carriers and moments are those of holes in its anions' p bands. A functional without exact exchange spreads such holes too far, and so can a hybrid on the same symmetric structure. A real crystal would probably trap them, on single anions or in bonds between two, and not be a magnetic metal."]}, "run_times": {"this_property": ["HSE06 single point (19 atoms, 54 k-points, spin-polarised): 1.8 min on 16 vCPUs (Intel Xeon).", "HSE06 search for a lower state of the electrons (19 atoms, 54 k-points, spin-polarised): 34 min on 16 vCPUs (Intel Xeon).", "HSE06 single point with a search for the band edges (19 atoms, 54 k-points, spin-polarised): 2.0 min on 16 vCPUs (Intel Xeon).", "HSE06 single point with a search for the band edges, on a denser k-mesh (19 atoms, 128 k-points, spin-polarised): 5.4 min on 16 vCPUs (Intel Xeon).", "Together these used 11 vCPU-hours."]}}